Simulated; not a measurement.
{"formula": "Bi2AsS2", "space_group": "C2/m", "property": "pair of antisites", "of": {"defect": "As and Bi on each other's sites", "charge": 0}, "method": {"name": "r²SCAN+rVV10 supercell, relaxed in a fixed cell", "program": "dft", "known_error": "It wasn't checked against measurement; in our tests larger cells changed it by up to 0.52 eV, and may change it by more where the two atoms aren't neighbours or leave their sites."}, "notes": ["Two nearby atoms of unlike elements, from among As and Bi, were exchanged in a supercell of 60 atoms that repeats every 10.8 Å, and all atoms were relaxed in the fixed cell.", "Only the neutral defect was calculated, though in a crystal with a gap a charged one may cost less.", "An element's sites are numbered in the order in which the structure lists them.", "The values leave out spin–orbit coupling.", "The remaining notes are on the crystal's structure and ground state.", "Without spin–orbit coupling, the gap in r²SCAN+rVV10 of a compound of Pb, Bi or Po can be far wider than the real one, as it is in PbTe and Bi₂Te₃.", "With spin–orbit coupling a gap in r²SCAN+rVV10 is usually too narrow, so it needn't be nearer the real one than the gap without."], "structure": {"cell": {"a": 10.841, "b": 4.057, "c": 12.699, "beta": 112.94}, "sites": [["Bi", "4i", 0.087, 0, 0.3975], ["Bi", "4i", 0.2736, 0, 0.8331], ["As", "4i", 0.1152, 0, 0.0088], ["S", "4i", 0.3317, 0, 0.4211], ["S", "4i", 0.4737, 0, 0.7634]], "relaxed_in": "r²SCAN+rVV10", "starting_structure": "a calculated one, made by putting other elements into a structure from the Materials Project or the Crystallography Open Database and relaxing it with the learned potential PET-OMat"}, "values": {"energy_to_exchange_two_nearby_atoms_eV": 0.54}, "ground_state": {"method": "r²SCAN+rVV10", "program": "dft", "energy_above_hull_meV_per_atom": 15, "magnetic_order": "none"}, "notes_on_the_results": {"notes": ["The cheapest pair is As–Bi2 (2.78 Å), whose exchange takes 0.54 eV.", "The mean distance to the atoms that were nearest to each site goes from 2.42 to 2.69 Å with Bi on As's site (1 As) and from 2.73 to 2.52 Å with As on Bi2's site (1 Bi, 1 As and 1 S, which end at 2.27 to 2.77 Å). Those atoms are each site's nearest before the swap, and needn't be so afterwards.", "The crystal's gap in r²SCAN+rVV10 is 0.45 eV, and the swap leaves no level deep in it, and no free electrons or holes.", "A learned potential (PET-OMat) gave DFT its first guesses, and found no other low minimum by pushing the atoms around this pair, leaving aside any in which it goes back. Also relaxed: As–Bi1 (4.75 Å), 0.59 eV higher; As–Bi1 (5.06 Å), 0.62 eV higher."]}, "run_times": {"this_property": ["The learned potential PET-OMat, relaxations of a supercell with an antisite pair (60 atoms, 3 defect positions): 31 s on 16 vCPUs (AMD EPYC).", "r²SCAN+rVV10 relaxation in a fixed cell, 4 runs (60 atoms, 6 k-points): from 34 s (5 steps) to 39 s (6 steps) on 16 vCPUs (AMD EPYC), summing to 2.4 min.", "r²SCAN+rVV10 single point, 8 runs: from 10 s (10 atoms, 216 k-points) to 1.7 min (60 atoms, 36 k-points) on 16 vCPUs (AMD EPYC), summing to 5.7 min.", "r²SCAN+rVV10 single point (10 atoms, 36 k-points): 8 s on 4 vCPUs (AMD EPYC).", "Together these used 2.3 vCPU-hours.", "Its runs, timed or not, include those on the perfect crystal."]}}